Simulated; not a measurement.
{"material": "amorphous SiO₂/largely crystalline HfO₂ with an oxide layer of 50% Lu and 50% Nb", "family": "dipole layers between amorphous silica and largely crystalline hafnia", "design": {"dopant": "Nb", "codopant": "Lu", "share": 50}, "added_cations_1e14_per_cm2": {"Lu": 3.63, "Nb": 3.63}, "method": "Learned potentials made this structure. NEP89 quenched the two films, and PET-MAD relaxed them, and then, with every mass set to 25 u, melted the middle of the stack at 5000 K, held it at 3200 K for 4.5 ps, cooled it to 1400 K in 9 ps and then to 100 K, and relaxed it. r²SCAN at 500 eV (PAW, Γ point, dipole correction) then relaxed it for up to 12 steps, towards 0.12 eV/Å. Atoms tagged 0 stayed where the potentials put them, and those tagged 2 moved as one body. The undoped stacks' and crystalline oxides' values were calculated beforehand in the DFT code, with the same PAW files. A threshold shift is the vacuum step of a blank, which is the same stack with a layer of HfO₂, less this stack's.", "check_against_measurements": "This method missed its check: for six elements, differences between mean shifts were 0.32 V off, where 0.25 was allowed and predicting no change gives 0.44. That supports a large change's direction, and not its size. The other quantities are unchecked. No measured shift was compared for Lu. No measured shift was compared for Nb.", "limits": "There is no silicon channel, gate metal or fixed charge, and the layer was put at the interface by hand. The potentials have no explicit long-range electrostatics. PET-MAD's energies favour large dipoles more than r²SCAN's do, so it probably exaggerates differences between layers. The slab's free faces can set its gap. The melt's height is fixed by an assumed volume for each oxide, which the added thickness mostly repeats.", "note": "This is one small glass. Its step scatters from glass to glass by 0.6 to 1.2 V, depending on the layer, so only the mean of many is a prediction. A state's shares are as the DFT code divides it among the atoms, and another division would give other shares.", "zero_of_the_shifts": "The blank only adds HfO₂ to HfO₂, which should shift nothing, yet its vacuum step lies 0.26 ± 0.05 V from that of the stack with no layer, for an unknown cause. So the zero of these shifts is unsure by about that much, and those from the blank were mostly more negative than the measured ones.", "threshold_shift_of_all_cells_V": {"mean": 0.104, "standard_error": 0.074, "cells": 128, "mean_from_the_stack_with_no_layer": 0.369}, "r2SCAN": {"vacuum_step_hafnia_less_silica_eV": -0.661, "slab_gap_eV": 3.396, "highest_filled_state_shares": {"O": 0.95, "Si": 0.0, "Hf": 0.04, "Nb": 0.0, "Lu": 0.0}, "lowest_empty_state_shares": {"O": 0.34, "Si": 0.02, "Hf": 0.0, "Nb": 0.63, "Lu": 0.01}, "threshold_shift_V": -0.839, "largest_force_left_eV_per_angstrom": 0.076, "dopants": {"Lu": {"effective_coordination_number": 5.29, "oxygen_bond_angstrom": 2.189, "share_of_its_oxygens_on_Si": 0.33, "share_of_its_oxygens_on_Hf": 0.52}, "Nb": {"effective_coordination_number": 4.44, "oxygen_bond_angstrom": 1.904, "share_of_its_oxygens_on_Si": 0.37, "share_of_its_oxygens_on_Hf": 0.42}}, "Si_O_Si_bridges": 42, "oxygens_on_one_Si": 12, "O_O_bonds": 0}, "structure_from_the_learned_potentials": {"cell_angstrom": [10.5, 10.5, 30.0], "elements": "O Si O O O O Si O O O Si O O O Si O O Si O Si O Si O O O Si O Si Si O Si Si O O O O Si O O O O O Si O O O O O Si Si Si Si O O O O O O O O Si O O Si Si Si O O Si O Si O O Hf O Hf Hf Hf Hf O Hf O Hf Hf O O Hf O Hf O Hf O Hf O O Hf O O O Hf O Hf O O O O O O O O O O Hf O O O O O O O O O O O Hf Hf Hf O Hf O O Hf O O O O Hf O Hf O Hf O O O O O O Nb Nb O O O Nb O Lu O Lu O O O O Lu O O Lu O Nb O", "tags": "010100001001101001000101011101000010001111011110110101011011111010010011112211221221121212112222111112212221122121222111122212211112121112222121111111111111111111111111", "positions_angstrom": [[2.121, 7.28, 5.47], [6.646, 8.545, 10.171], [10.264, 1.556, 8.205], [6.755, 3.407, 15.554], [2.691, 8.242, 7.959], [8.355, 8.876, 7.024], [4.831, 10.38, 6.354], [0.05, 10.174, 6.244], [5.914, 0.922, 15.354], [6.27, 8.581, 8.592], [0.687, 0.964, 6.981], [3.397, 1.519, 14.685], [0.8, 2.185, 10.419], [10.127, 7.461, 5.841], [9.382, 9.118, 11.611], [0.096, 8.623, 8.257], [5.405, 4.219, 6.62], [6.011, 5.528, 10.279], [1.073, 3.748, 7.81], [0.381, 2.865, 8.964], [3.674, 9.359, 5.775], [8.832, 4.24, 10.866], [3.021, 3.514, 5.947], [8.207, 8.943, 10.454], [0.8, 4.905, 5.486], [4.042, 1.918, 13.242], [8.211, 8.102, 16.446], [6.7, 2.161, 14.511], [0.868, 6.426, 6.054], [3.175, 3.162, 12.636], [1.425, 3.586, 6.234], [3.498, 0.993, 8.576], [4.831, 1.484, 5.88], [4.603, 10.494, 7.946], [5.548, 9.526, 10.876], [6.742, 6.724, 6.863], [9.913, 8.779, 6.795], [4.023, 2.496, 8.178], [3.398, 0.584, 10.109], [7.274, 4.528, 10.41], [4.276, 10.264, 16.746], [9.009, 2.815, 11.611], [6.857, 8.356, 7.106], [3.06, 8.817, 11.479], [9.116, 5.494, 11.94], [9.783, 4.052, 9.538], [4.109, 0.513, 12.486], [1.055, 6.288, 7.672], [1.835, 7.761, 11.449], [7.486, 6.799, 15.828], [1.317, 7.613, 8.562], [9.049, 6.545, 13.207], [0.813, 2.128, 5.832], [0.498, 1.888, 13.112], [2.126, 0.716, 7.724], [9.872, 9.799, 14.867], [5.557, 2.504, 13.385], [6.137, 9.443, 6.11], [8.775, 8.093, 12.757], [1.646, 7.066, 10.013], [4.054, 10.066, 11.196], [8.096, 1.617, 14.056], [4.694, 5.037, 11.134], [5.452, 5.758, 7.233], [4.368, 1.143, 15.932], [3.242, 7.932, 6.442], [4.287, 6.706, 6.626], [6.417, 7.026, 10.735], [4.372, 2.923, 6.635], [5.309, 5.519, 8.84], [10.277, 1.756, 11.699], [7.928, 6.244, 14.358], [4.336, 9.875, 20.799], [7.729, 5.944, 19.217], [2.564, 3.474, 22.509], [4.314, 4.888, 22.995], [4.396, 5.901, 19.257], [9.532, 3.163, 20.406], [4.314, 10.135, 23.008], [6.068, 6.0, 22.714], [6.048, 8.581, 20.386], [9.563, 3.47, 22.513], [0.814, 4.885, 22.995], [0.916, 5.935, 19.134], [2.66, 4.488, 18.959], [2.564, 0.748, 22.712], [0.826, 0.594, 19.148], [4.313, 8.761, 24.48], [2.824, 3.939, 16.987], [7.81, 3.513, 24.468], [2.602, 8.477, 20.419], [0.501, 0.366, 16.985], [9.565, 2.219, 24.097], [2.563, 8.722, 22.525], [4.31, 3.516, 24.466], [0.815, 10.134, 23.008], [0.325, 7.718, 16.7], [7.755, 2.048, 20.625], [0.702, 4.606, 20.677], [9.599, 8.365, 20.464], [6.16, 9.96, 18.752], [7.816, 4.886, 22.998], [0.814, 6.32, 24.526], [7.837, 9.879, 20.813], [4.314, 1.077, 24.525], [6.061, 3.476, 22.511], [6.062, 8.723, 22.525], [2.634, 7.011, 18.883], [7.833, 4.654, 20.898], [0.815, 1.076, 24.527], [0.817, 3.514, 24.466], [9.638, 9.609, 18.867], [2.564, 7.467, 24.104], [4.328, 4.619, 20.888], [7.82, 6.32, 24.528], [9.564, 0.743, 22.717], [6.066, 0.748, 22.714], [9.639, 0.22, 11.614], [8.971, 4.259, 18.708], [7.76, 7.382, 20.665], [0.767, 9.862, 20.883], [9.565, 5.998, 22.71], [9.562, 8.719, 22.523], [4.314, 6.321, 24.524], [6.123, 3.247, 20.423], [7.813, 10.133, 23.01], [6.064, 2.224, 24.095], [9.349, 2.941, 16.286], [2.581, 3.094, 20.412], [4.436, 2.14, 20.258], [8.21, 0.079, 17.004], [2.565, 2.224, 24.094], [2.428, 9.778, 18.92], [2.563, 6.0, 22.71], [0.878, 7.34, 20.666], [6.089, 4.614, 18.97], [7.991, 0.572, 19.091], [7.814, 1.074, 24.53], [9.566, 7.466, 24.104], [0.814, 8.761, 24.48], [6.066, 7.469, 24.106], [4.37, 7.364, 20.69], [7.809, 8.76, 24.482], [9.584, 6.809, 19.002], [10.453, 6.371, 14.051], [4.173, 2.396, 16.924], [4.2, 5.315, 17.184], [3.559, 5.022, 12.585], [1.097, 6.437, 15.563], [0.84, 2.062, 20.714], [1.033, 5.186, 17.125], [0.416, 8.508, 11.608], [9.833, 9.429, 16.627], [7.636, 5.604, 16.936], [9.996, 1.429, 14.857], [6.005, 7.512, 15.706], [4.228, 6.464, 15.47], [6.983, 2.223, 18.185], [9.634, 1.737, 18.934], [4.825, 5.553, 13.697], [2.489, 7.554, 15.216], [4.107, 0.541, 18.846], [2.542, 4.89, 15.135], [2.31, 1.95, 18.658], [6.423, 9.509, 16.63], [2.291, 6.464, 12.368], [7.897, 3.529, 17.131], [6.034, 7.182, 18.79]]}, "structure_after_r2SCAN": {"cell_angstrom": [10.5, 10.5, 30.0], "elements": "O Si O O O O Si O O O Si O O O Si O O Si O Si O Si O O O Si O Si Si O Si Si O O O O Si O O O O O Si O O O O O Si Si Si Si O O O O O O O O Si O O Si Si Si O O Si O Si O O Hf O Hf Hf Hf Hf O Hf O Hf Hf O O Hf O Hf O Hf O Hf O O Hf O O O Hf O Hf O O O O O O O O O O Hf O O O O O O O O O O O Hf Hf Hf O Hf O O Hf O O O O Hf O Hf O Hf O O O O O O Nb Nb O O O Nb O Lu O Lu O O O O Lu O O Lu O Nb O", "tags": "010100001001101001000101011101000010001111011110110101011011111010010011112211221221121212112222111112212221122121222111122212211112121112222121111111111111111111111111", "positions_angstrom": [[2.121, 7.28, 5.47], [6.664, 8.574, 10.171], [10.264, 1.556, 8.205], [6.696, 3.63, 15.61], [2.691, 8.242, 7.959], [8.355, 8.876, 7.024], [4.831, 10.38, 6.354], [0.05, 10.174, 6.244], [5.862, 1.122, 15.545], [6.27, 8.581, 8.592], [0.687, 0.964, 6.981], [3.379, 1.564, 14.708], [0.801, 2.194, 10.42], [10.127, 7.461, 5.841], [9.402, 9.158, 11.612], [0.096, 8.623, 8.257], [5.405, 4.219, 6.62], [6.052, 5.554, 10.264], [1.073, 3.748, 7.81], [0.381, 2.865, 8.964], [3.674, 9.359, 5.775], [8.861, 4.285, 10.889], [3.021, 3.514, 5.947], [8.222, 8.981, 10.447], [0.8, 4.905, 5.486], [4.051, 1.938, 13.276], [8.082, 8.32, 16.422], [6.651, 2.313, 14.654], [0.868, 6.426, 6.054], [3.169, 3.142, 12.588], [1.425, 3.586, 6.234], [3.498, 0.993, 8.576], [4.831, 1.484, 5.88], [4.603, 10.494, 7.946], [5.563, 9.547, 10.878], [6.742, 6.724, 6.863], [9.913, 8.779, 6.795], [4.023, 2.496, 8.178], [3.412, 0.592, 10.11], [7.325, 4.572, 10.371], [4.16, 10.488, 16.903], [9.014, 2.85, 11.613], [6.857, 8.356, 7.106], [3.08, 8.834, 11.482], [9.105, 5.532, 11.992], [9.826, 4.082, 9.561], [4.142, 0.536, 12.502], [1.055, 6.288, 7.672], [1.848, 7.784, 11.452], [7.366, 7.013, 15.804], [1.317, 7.613, 8.562], [9.016, 6.608, 13.255], [0.813, 2.128, 5.832], [0.479, 1.955, 13.136], [2.126, 0.716, 7.724], [9.738, 10.062, 14.998], [5.542, 2.554, 13.457], [6.137, 9.443, 6.11], [8.799, 8.152, 12.761], [1.65, 7.088, 10.015], [4.071, 10.09, 11.214], [8.066, 1.809, 14.199], [4.778, 5.051, 11.161], [5.452, 5.758, 7.233], [4.288, 1.331, 16.032], [3.242, 7.932, 6.442], [4.287, 6.706, 6.626], [6.447, 7.051, 10.716], [4.372, 2.923, 6.635], [5.309, 5.519, 8.84], [10.279, 1.793, 11.719], [7.825, 6.395, 14.359], [4.179, 10.351, 20.951], [7.6, 6.374, 19.299], [2.422, 3.953, 22.646], [4.172, 5.367, 23.132], [4.247, 6.35, 19.358], [9.355, 3.602, 20.532], [4.171, 10.614, 23.145], [5.926, 6.479, 22.851], [5.904, 9.04, 20.527], [9.42, 3.949, 22.65], [0.671, 5.365, 23.132], [0.798, 6.397, 19.288], [2.528, 4.985, 19.19], [2.421, 1.227, 22.849], [0.657, 1.03, 19.242], [4.17, 9.24, 24.617], [2.617, 4.164, 17.287], [7.668, 3.992, 24.604], [2.464, 8.961, 20.55], [0.306, 0.693, 17.074], [9.422, 2.698, 24.234], [2.421, 9.201, 22.662], [4.168, 3.995, 24.602], [0.673, 10.613, 23.145], [0.219, 7.994, 16.759], [7.567, 2.508, 20.711], [0.544, 5.051, 20.826], [9.458, 8.799, 20.613], [5.976, 10.431, 18.955], [7.674, 5.365, 23.135], [0.671, 6.799, 24.662], [7.723, 10.326, 20.945], [4.172, 1.556, 24.662], [5.919, 3.955, 22.648], [5.919, 9.202, 22.662], [2.492, 7.498, 19.005], [7.709, 5.118, 21.022], [0.672, 1.555, 24.663], [0.674, 3.994, 24.602], [9.546, 10.021, 19.011], [2.422, 7.946, 24.241], [4.209, 5.113, 21.04], [7.677, 6.799, 24.665], [9.421, 1.222, 22.854], [5.924, 1.227, 22.851], [9.652, 0.259, 11.617], [8.806, 4.66, 18.819], [7.588, 7.818, 20.752], [0.629, 10.323, 21.011], [9.423, 6.477, 22.847], [9.42, 9.198, 22.66], [4.172, 6.8, 24.661], [5.954, 3.733, 20.587], [7.67, 10.612, 23.147], [5.922, 2.703, 24.232], [9.321, 3.256, 16.355], [2.392, 3.56, 20.581], [4.255, 2.642, 20.321], [7.994, 0.224, 17.196], [2.422, 2.704, 24.231], [2.3, 10.294, 19.061], [2.42, 6.479, 22.846], [0.751, 7.799, 20.817], [5.946, 5.094, 19.135], [7.842, 0.972, 19.186], [7.672, 1.554, 24.667], [9.423, 7.945, 24.241], [0.672, 9.24, 24.617], [5.924, 7.948, 24.243], [4.255, 7.832, 20.778], [7.667, 9.239, 24.618], [9.452, 7.249, 19.137], [10.378, 6.446, 14.152], [3.998, 2.6, 16.991], [4.041, 5.571, 17.361], [3.539, 4.998, 12.513], [0.98, 6.602, 15.707], [0.691, 2.492, 20.829], [0.869, 5.5, 17.363], [0.439, 8.553, 11.6], [9.677, 9.676, 16.748], [7.512, 5.874, 16.974], [9.984, 1.683, 14.966], [5.853, 7.644, 15.694], [4.113, 6.482, 15.521], [6.883, 2.602, 18.217], [9.468, 2.16, 19.057], [4.66, 5.429, 13.79], [2.411, 7.638, 15.28], [4.003, 1.004, 18.94], [2.301, 4.985, 15.41], [2.066, 2.529, 18.688], [6.214, 9.568, 16.924], [2.296, 6.481, 12.359], [7.849, 3.851, 17.182], [5.915, 7.713, 18.781]]}, "run_times": ["melt and quench of 2 cells with the learned potential PET-MAD, 64 runs (168 atoms): 2,389 to 7,216 s each on 4 vCPUs (AMD EPYC, Intel Xeon).", "r²SCAN relaxation, 128 runs (168 atoms): 129 to 948 s each on 16 vCPUs (AMD EPYC, Intel Xeon).", "HSE06 single point, 4 runs (168 atoms): 418 to 875 s each on 16 vCPUs (AMD EPYC, Intel Xeon)."]}